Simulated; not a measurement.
{"formula": "Hf6In2N", "space_group": "Fm-3m", "property": "orbital make-up of the electronic states", "method": {"name": "r²SCAN, with Löwdin's projections of the states", "program": "our DFT code", "known_error": "In our tests on 61 crystals, our DFT code and VASP agreed within 0.05 eV on a centre and 1 point on a share nine times in ten, but another choice of orbitals often changes a share by 10 to 60% of itself, and typically moves a centre by 0.1 eV, or by 0.3 for an early metal's d and 0.7 for a metal's p."}, "notes": ["Our DFT code projects the states on free atoms' orbitals, made orthogonal by Löwdin's method, and our own script averages over energy, so counts and shares are approximate.", "A shell's centre is the mean energy of the middle 80% of its filled states, over all its element's atoms, and its marks are the means around their 10% and 90% points. Its count includes its share of the bonds, so a formally empty shell has one too.", "What a shell has below the lowest energy that is counted, as in the 2s bands of N, O and F, is left out, so its count can be short.", "Energies are from the Fermi level, and states are counted down to −12 eV, or −17 for In 5s. A shell may have gaps between its marks, so its centre is a mean and needn't be a level. Weight in a distant band can pull a mark far out, and the centre too.", "Densities of states are of both spins, and are converged to about 5%, except beside narrow peaks and in dips. Those at the Fermi level are averaged over about 0.1 eV, so beside a steep edge they take in its tail.", "The rest of the states lies in shells that aren't named, such as most elements' outer s, or in no orbital, as between the atoms. Most metals' empty p shells aren't projected on, so their neighbours' counts and shares take in part of that weight.", "These states are calculated without spin–orbit coupling, which would split Hf 5d and In 5p."], "structure": {"cell": {"a": 8.884}, "sites": [["Hf", "24e", 0.2553, 0, 0], ["In", "8c", 0.25, 0.25, 0.25], ["N", "4a", 0, 0, 0]], "relaxed_in": "r²SCAN", "starting_structure": "a calculated one from the Alexandria database"}, "values": {"filled_shells": {"Hf 5d": {"electrons_per_atom": 2.9, "centre_eV": -1.79, "lower_mark_eV": -5.4, "upper_mark_eV": -0.2}, "In 5s": {"electrons_per_atom": 1.0, "centre_eV": -6.53, "lower_mark_eV": -7.8, "upper_mark_eV": -4.2}, "In 5p": {"electrons_per_atom": 2.5, "centre_eV": -2.61, "lower_mark_eV": -5.1, "upper_mark_eV": -1.1}, "N 2p": {"electrons_per_atom": 4.1, "centre_eV": -5.03, "lower_mark_eV": -6.0, "upper_mark_eV": -2.1}}, "states_at_the_fermi_level_per_eV_per_atom": 0.99, "mean_states_per_eV_per_atom_in_ranges_from_the_fermi_level": {"−1.5 to 0 eV": 0.69, "−0.3 to 0 eV": 1.18, "0 to 0.3 eV": 0.37, "0 to 1.5 eV": 0.7}, "shares_at_the_fermi_level_percent": {"Hf 5d": 89, "In 5p": 3, "N 2p": 2, "the rest": 5}, "states_at_the_fermi_level_per_eV_per_atom_of_its_element": {"Hf 5d": 1.33, "In 5s": 0.004, "In 5p": 0.14, "N 2p": 0.21}}, "ground_state": {"method": "r²SCAN", "program": "our DFT code", "energy_above_hull_meV_per_atom": 71, "magnetic_order": "none"}, "notes_on_the_results": {"notes": ["Within 1.5 eV of the Fermi level the density of states, per eV and atom and averaged over about 0.1 eV, is highest (1.42) at +1.30 eV. Within 1.5 eV of the Fermi level it is lowest (0.055) at +0.25 eV."]}, "run_times": {"this_property": ["Our DFT code, r²SCAN single point with density of states (9 atoms, 7×7×7 k-mesh, 13×13×13 k-mesh for the density of states): 31 s on 4 vCPUs (AMD EPYC)."]}}